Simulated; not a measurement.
{"formula": "LaYSb", "space_group": "P4/nmm", "property": "Mössbauer parameters", "of": {"nucleus": "121Sb"}, "method": {"name": "r²SCAN+rVV10", "program": "dft", "known_error": "These runs use the DFT code's usual PAW data, as the ground state did."}, "notes": ["The parameters are for atoms at rest. Velocities are for the γ ray of 37.13 keV. The coupling is eQVzz, for the ground level's tabulated quadrupole moment Q of −543 mb (Stone, IAEA, INDC(NDS)-0833, 2021).", "The hyperfine field rests on the calculated magnetic order, leaves out its orbital and dipolar parts, and isn't given as a value. At Sb in Pd₂MnSb it was 15% too large (Phys. Rev. C 13, OSTI 7362589).", "Spin–orbit coupling is left out, which can move the gradients at and beside Sb. In our tests it moved some heavy elements' by next to nothing, and Bi's in Bi₂Se₃ by over half.", "The gradients are those of the magnetic state, whose order, uneven filling of the orbitals or slight distortion can give a site a gradient or an asymmetry that the structure's symmetry forbids."], "caution": "The crystal's structure or ground state is in some doubt; see the notes after the results.", "values": {"sites": {"Sb": {"isomer_shift_mm_per_s": 1.63, "quadrupole_coupling_mm_per_s": -0.98, "Vzz_1e21_V_per_m2": 2.23, "asymmetry": 0, "Vzz_axis": "along c (towards a neighbouring La)", "contact_hyperfine_field_T": null}}}, "structure": {"origin_choice": 2, "cell": {"a": 4.583, "c": 8.878}, "sites": [["La", "2c", 0.25, 0.25, 0.3559], ["Y", "2a", 0.75, 0.25, 0], ["Sb", "2c", 0.25, 0.25, 0.7392]], "relaxed_in": "r²SCAN+rVV10", "starting_structure": "a calculated one from the Alexandria database"}, "ground_state": {"method": "r²SCAN+rVV10", "program": "dft", "energy_above_hull_meV_per_atom": 4, "magnetic_order": "ferrimagnetic", "kind_of_order_is_decided_in_this_method": false}, "notes_on_the_results": {"notes": ["At Sb the calculation gives a contact hyperfine field of size 1.5 T.", "By Löwdin's projections in the DFT code, Sb's valence shell holds 1.50 s and 3.85 p electrons, of which the p orbital along the axis of Vzz holds 1.29 electrons, and the two across it 1.28 each on average. These counts move charge from anions to cations, so they compare only between sites with like neighbours, and to about 0.03 electron. In our tests an imbalance of under 0.2 electron followed the gradient poorly. In a few test crystals an s electron was worth about −19 mm/s of shift, and a p electron +1.", "The isomer shift is against InSb, from the density at the nucleus by a straight line that is fitted to the measured shifts of 16 sites. How well it ranks similar crystals hasn't been tested.", "The remaining notes are on the crystal's structure and ground state.", "The magnetic order is undecided, since the lowest states are too close to rank with confidence. DFT often gives a metal weak moments that the real one lacks, so this one's may not be real."]}, "run_times": {"this_property": ["r²SCAN+rVV10 single point with electric field gradients (6 atoms, 2,250 k-points, spin-polarised): 6.5 min on 4 vCPUs (Intel Xeon).", "r²SCAN+rVV10 single point with electric field gradients on a coarser k-mesh as a check (6 atoms, 980 k-points, spin-polarised): 1.9 min on 4 vCPUs (Intel Xeon).", "r²SCAN+rVV10 single point, 2 runs (6 atoms, 486 k-points, spin-polarised): 53 s to 1.9 min each on 4 vCPUs (AMD EPYC).", "Together these used 45 vCPU-minutes."]}}